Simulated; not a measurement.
{"formula": "Lu2CuB4O10", "space_group": "P2_1/c", "property": "orbital make-up of the electronic states", "method": {"name": "r²SCAN+U (U = 3 eV on Cu), with Löwdin's projections of the states", "program": "our DFT code", "known_error": "In our tests on eleven compounds of Cr to Ni, VASP's U, which acts on other orbitals than our DFT code's, gave the d states 1 to 9 points more of the valence edge, in one made the lowest empty state another band's, and moved the d states' centre up by up to 0.4 eV and the anion's p down by up to 0.6 in the five where those were compared, while another choice of orbitals often changes a share by 10 to 60% of itself."}, "notes": ["Our DFT code projects the states on free atoms' orbitals, made orthogonal by Löwdin's method, and our own script averages over energy, so counts and shares are approximate.", "A shell's centre is the mean energy of the middle 80% of its filled states, over all its element's atoms, and its marks are the means around their 10% and 90% points. Its count includes its share of the bonds, so a formally empty shell has one too.", "What a shell has below the lowest energy that is counted, as in the 2s bands of N, O and F, is left out, so its count can be short.", "Energies are from the valence-band top, and states are counted down to −12 eV. A shell may have gaps between its marks, so its centre is a mean and needn't be a level. Weight in a distant band can pull a mark far out, and the centre too.", "The U lowers the filled states of the shell that it acts on and raises the empty ones, so these figures depend on its size.", "The shares of the highest filled and the lowest empty state are means over any states that are degenerate with them. Those within 0.3 eV can differ, since a flatter band nearby can outweigh that state.", "The rest of the states lies in shells that aren't named, such as most elements' outer s, or in no orbital, as between the atoms. Most metals' empty p shells aren't projected on, so their neighbours' counts and shares take in part of that weight.", "The d shell of Lu is wide enough to take in part of the neighbours' states, so its weight in the filled states can be too high.", "r²SCAN puts Lu's filled 4f levels too high, so their centre is too shallow.", "These states are calculated without spin–orbit coupling, which would split Lu 4f.", "The remaining notes are on the crystal's structure and ground state.", "In our tests on ten oxides and oxychlorides of divalent Cu, the gap in r²SCAN with a U missed measured ones by 0.4 eV on average, and was from 1.0 too narrow to 0.4 too wide.", "r²SCAN+U can choose the wrong magnetic order, or give one to a crystal that really has none."], "caution": "The crystal's structure or ground state is in some doubt; see the notes after the results.", "structure": {"cell": {"a": 4.52, "b": 7.176, "c": 9.256, "beta": 89.82}, "sites": [["Lu", "4e", 0.0023, 0.1025, 0.3354], ["Cu", "2a", 0, 0, 0], ["B", "4e", 0.4641, 0.7311, 0.9196], ["B", "4e", 0.469, 0.097, 0.8368], ["O", "4e", 0.2145, 0.5902, 0.6663], ["O", "4e", 0.2328, 0.6087, 0.96], ["O", "4e", 0.3218, 0.5903, 0.3604], ["O", "4e", 0.3361, 0.1643, 0.6987], ["O", "4e", 0.3517, 0.2199, 0.9526]], "relaxed_in": "r²SCAN+U (U = 3 eV on Cu)", "starting_structure": "a measured one from the Crystallography Open Database"}, "values": {"filled_shells": {"Lu 5d": {"electrons_per_atom": 1.2, "centre_eV": -3.42, "lower_mark_eV": -6.6, "upper_mark_eV": -1.1}, "Lu 4f": {"electrons_per_atom": 14.0, "centre_eV": -2.07, "lower_mark_eV": -2.4, "upper_mark_eV": -1.7}, "Cu 3d": {"electrons_per_atom": 9.2, "centre_eV": -3.4, "lower_mark_eV": -5.7, "upper_mark_eV": -1.3}, "B 2p": {"electrons_per_atom": 1.0, "centre_eV": -5.82, "lower_mark_eV": -8.1, "upper_mark_eV": -3.2}, "O 2p": {"electrons_per_atom": 4.9, "centre_eV": -3.5, "lower_mark_eV": -7.2, "upper_mark_eV": -0.8}}, "shares_within_0.3_eV_of_the_valence_band_top_percent": {"O 2p": 76, "Cu 3d": 18, "Lu 4f": 2, "Lu 5d": 1, "the rest": 2}, "shares_within_0.3_eV_of_the_conduction_band_bottom_percent": {"Cu 3d": 67, "O 2p": 28, "B 2p": 1, "Lu 5d": 1, "the rest": 4}, "shares_of_the_highest_filled_state_percent": {"O 2p": 75, "Cu 3d": 22, "Lu 5d": 1, "the rest": 2}, "shares_of_the_lowest_empty_state_percent": {"Cu 3d": 67, "O 2p": 26, "B 2p": 1, "the rest": 5}, "other_spins_edge_below_the_valence_band_top_eV": 0.08, "other_spins_edge_above_the_conduction_band_bottom_eV": 3.36, "top_and_bottom_have_opposite_spins": false}, "ground_state": {"method": "r²SCAN+U", "program": "our DFT code", "energy_above_hull_meV_per_atom": 0, "magnetic_order": "ferromagnetic", "kind_of_order_is_decided_in_this_method": false}, "notes_on_the_results": {"notes": ["The remaining notes are on the crystal's structure and ground state.", "The magnetic order is undecided, since the lowest states are too close to rank with confidence.", "The electrons with a U may settle in several states, and this is the lowest that a search found in this cell."]}, "run_times": {"this_property": ["Our DFT code, r²SCAN+U single point with density of states (34 atoms, 72 k-points, 576-point k-mesh for the density of states, spin-polarised): 6.3 min on 16 vCPUs (AMD EPYC)."]}}